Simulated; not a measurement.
{"film": "amorphous In–Ga–Zn oxide (In:Ga:Zn = 5:1:6)", "defect": "an oxygen vacancy", "method": "Plane-wave PAW DFT in VASP 6.6.1, with the potentials In_d, Ga_d_GW, Zn, O and H, at 450 eV, in a periodic amorphous cell of about 72 metal atoms, made self-consistent at the one k-point (¼, ¼, ¼). Each run begins with a rough one in PBEsol, which in a charged cell gives a BRMIX warning, as it starts from neutral atoms. Every run is a single point at a structure that r²SCAN relaxed in our DFT code, in a cell that a learned potential had quenched. A defect's structure is a minimum from a search about one site. It needn't be the lowest there, nor its charge the stable one. The cell has one defect for about 100 O, and a uniform background cancels any charge. Its O are matched to the perfect film's by the least movement, which also names any vacant site, and a distance from the defect is from the nearest of that site and its H. The O K edge is the absorption of X-rays by one O's 1s electron, in the dipole approximation, as the mean of three polarisations. The cell is made self-consistent, without spin, with a whole 1s electron or half of one taken from that O and from the cell, in the meta-GGA r²SCAN or LAK. With that density held, the empty levels are found at four special k-points. A line's energy is its level, plus the cost in total energy of the whole hole in the same functional, plus one constant for each method, which puts crystalline ZnO's highest peak at 537.6 eV, the median of seven published spectra, which span 1.1 eV. Lines are Gaussians, 1 eV wide at half height, and there are no vibrations or excitations of a second electron. Everything is for 528 to 548 eV. The edge is where the cross-section first reaches 0.25 Mb, the mean energy is weighted by it, and a peak is a maximum that stands out by 3% of the highest. An initial-state shift is the depth of r²SCAN's 1s level with no hole, less the mean in the perfect cell. For that, the levels of the half of the atoms that lie furthest from the defect are aligned with the perfect cell's. The O is the hydroxyl's, or at a vacancy the one within 4 Å whose level the vacancy changes most, up or down. It's compared with the O at the same site of the perfect film. A film's spectrum would be the mean over all its O. The initial-state shifts aren't corrected for the charged defect's periodic images or background. In, Ga and Zn count as bonded to O within 2.65, 2.35 and 2.5 Å, and to H within 2.45, 2.2 and 2.25, and H to O within 1.3.", "film's_making": "The film is modelled by 7 cubic, periodic and stoichiometric cells of 162 atoms, with no surface and no hydrogen of their own. A learned potential cooled each from a melt, at 10 K/ps from 1,900 to 700 K, at no pressure. 1 more of this film's cells was dropped for beginning to crystallise. r²SCAN relaxed the cells to zero pressure, though a cube keeps a shear stress of about 1 GPa, and aged them: it put a vacancy (neutral, and +2) or a proton at each O, or a hydride beside each metal atom, relaxed, undid that and relaxed again, and kept any form that was over 0.04 eV lower with no O–O or metal–metal bond. A wider search can still find lower ones. A sputtered or ALD film isn't made so, and its structure may differ.", "known_errors": "At three sites in r²SCAN with a whole hole, a 3×3×3 mesh in place of the four k-points changed the cross-section by 1% on average, and moved the edge and peaks by at most 0.1 eV, though a faint peak can come or go. No larger cell was tried, and no second code has repeated a spectrum.", "lab_check": "Six measured peaks of crystalline β-Ga₂O₃, In₂O₃ and Mg(OH)₂ were compared with our nearest ones. On the scale that we had fixed beforehand, from the highest peaks of ZnO and MgO, r²SCAN's with a whole hole were 1.0 eV off on average, or 30% of the peaks' spacing, which misses our bar of 15%. That matched different peaks of MgO, so after seeing the spectra we set the scale here on ZnO alone. On it the miss is 0.5 eV (15%) with a whole hole in either functional, which is no fresh test. Half a hole does as well on the oxides, but gives no separate first peak in the hydroxide. The heights weren't checked, and we found no measured spectrum of a film like these or of a defect.", "series": "O K edges: oxygen vacancies in amorphous In–Ga–Zn oxide (In:Ga:Zn = 5:1:6)", "cell": {"name": "cell 3, site 73", "atoms_with_no_defect": "In30 Ga6 Zn36 O90", "side_Å": 12.78, "film's_density_g/cm³": 6.14}, "charge": "+2", "metals_about_the_vacant_site_in_the_perfect_film": "InGaZn", "atoms_within_4_Å_of_the_defect_or_described_below,_by_their_numbers_in_this_cell,_xyz_in_Å": "the vacant site: 0.00 0.00 0.00; O 154: -0.52 -0.98 -1.85; Zn 60: 0.84 0.94 2.06; Ga 33: 1.95 -1.79 0.38; O 111: -0.38 2.48 -1.11; In 22: -1.21 0.93 -2.30; O 153: 1.93 -0.74 1.88; O 94: 0.49 -2.84 0.52; O 125: -0.97 1.52 2.35; O 101: 2.93 -0.90 -0.90; Zn 57: -1.00 -2.58 1.59; O 149: -2.42 -2.06 0.39; O 126: 2.25 2.00 1.29; Zn 52: -1.94 -2.23 -1.55; O 104: 0.89 0.97 -3.11; In 3: 1.59 2.51 -1.73; In 13: 1.08 -1.13 -3.33; In 26: -3.77 -0.55 0.84", "about_this_form": ["The perfect film here is a lower form of the cell, to which the search for this defect led."], "O": "atom 111", "is": "the most changed O within 4 Å", "neighbours_(and_how_many_O_each_metal_has)": "In at 2.07 Å (5 O), In at 2.07 Å (5 O), In at 2.12 Å (5 O)", "from_the_defect_Å": 2.74, "in_the_perfect_film": "In at 2.09 Å (5 O), In at 2.18 Å (6 O), In at 2.21 Å (5 O), Zn at 2.25 Å (4 O)", "moved_from_there_Å": 0.23, "initial-state_shift_in_r²SCAN_eV": 0.0, "of_which_the_change_from_the_perfect_film_eV": -0.67, "absorption_in_the_perfect_film": {"cross-section_in_Mb_at_every_0.5_eV_from_528_eV": {"r²SCAN, whole hole": "0.00 0.00 0.00 0.00 0.00 0.02 0.09 0.31 0.64 0.89 1.14 1.09 0.89 0.70 0.62 0.66 0.65 0.66 0.66 0.62 0.57 0.56 0.57 0.54 0.52 0.49 0.43 0.34 0.31 0.33 0.33 0.34 0.34 0.35 0.37 0.36 0.36 0.36 0.36 0.34 0.34", "r²SCAN, half a hole": "0.00 0.00 0.00 0.00 0.02 0.06 0.19 0.41 0.59 0.88 1.14 1.22 1.09 0.83 0.77 0.79 0.80 0.81 0.81 0.76 0.73 0.72 0.70 0.69 0.69 0.63 0.49 0.41 0.42 0.41 0.41 0.40 0.40 0.41 0.41 0.40 0.40 0.39 0.37 0.37 0.37", "LAK, whole hole": "0.00 0.00 0.00 0.00 0.01 0.03 0.12 0.38 0.69 0.89 1.12 1.05 0.87 0.68 0.62 0.65 0.63 0.63 0.63 0.59 0.53 0.52 0.53 0.52 0.49 0.47 0.41 0.33 0.29 0.32 0.33 0.34 0.35 0.36 0.37 0.36 0.35 0.35 0.35 0.33 0.32"}, "peaks_in_eV_(and_Mb)": {"r²SCAN, whole hole": "533.1 (1.16), 536.7 (0.66)", "r²SCAN, half a hole": "533.5 (1.22), 536.8 (0.82)", "LAK, whole hole": "533.1 (1.13), 535.5 (0.65), 545.0 (0.37)"}, "edge_eV": {"r²SCAN, whole hole": 531.39, "r²SCAN, half a hole": 531.14, "LAK, whole hole": 531.3}, "mean_energy_eV": {"r²SCAN, whole hole": 538.08, "r²SCAN, half a hole": 538.11, "LAK, whole hole": 538.01}}, "absorption_with_the_defect": {"cross-section_in_Mb_at_every_0.5_eV_from_528_eV": {"r²SCAN, whole hole": "0.00 0.00 0.00 0.00 0.01 0.06 0.16 0.38 0.67 0.96 1.10 1.00 0.80 0.57 0.44 0.45 0.51 0.53 0.56 0.67 0.73 0.70 0.57 0.50 0.49 0.44 0.39 0.37 0.40 0.46 0.48 0.44 0.40 0.37 0.32 0.33 0.34 0.33 0.33 0.36 0.41", "r²SCAN, half a hole": "0.00 0.00 0.00 0.01 0.04 0.11 0.24 0.39 0.60 0.92 1.18 1.18 0.93 0.69 0.61 0.60 0.60 0.60 0.68 0.80 0.88 0.80 0.67 0.63 0.60 0.53 0.48 0.49 0.55 0.57 0.55 0.52 0.47 0.40 0.37 0.37 0.36 0.36 0.37 0.42 0.47", "LAK, whole hole": "0.00 0.00 0.00 0.00 0.02 0.06 0.18 0.43 0.72 0.98 1.09 0.99 0.77 0.52 0.41 0.43 0.50 0.53 0.57 0.66 0.70 0.65 0.53 0.47 0.45 0.41 0.37 0.36 0.40 0.46 0.47 0.42 0.38 0.36 0.32 0.32 0.33 0.32 0.33 0.36 0.42"}, "peaks_in_eV_(and_Mb)": {"r²SCAN, whole hole": "533.0 (1.10), 538.1 (0.73), 542.9 (0.48)", "r²SCAN, half a hole": "533.2 (1.22), 538.0 (0.88), 542.4 (0.57)", "LAK, whole hole": "533.0 (1.09), 538.0 (0.70), 542.8 (0.47)"}, "edge_eV": {"r²SCAN, whole hole": 531.23, "r²SCAN, half a hole": 531.02, "LAK, whole hole": 531.16}, "mean_energy_eV": {"r²SCAN, whole hole": 538.25, "r²SCAN, half a hole": 538.31, "LAK, whole hole": 538.17}}, "change_from_the_perfect_film_eV": {"edge": {"r²SCAN, whole hole": -0.16, "r²SCAN, half a hole": -0.12, "LAK, whole hole": -0.14}, "mean energy": {"r²SCAN, whole hole": 0.17, "r²SCAN, half a hole": 0.2, "LAK, whole hole": 0.16}}, "run_times": ["r²SCAN ground state, with core levels and field gradients, in VASP, 2 runs (161 to 162 atoms): 526 to 857 s each on 16 vCPUs (AMD EPYC, Intel Xeon).", "r²SCAN single point with a core hole, and its absorption at that density, in VASP, 2 runs (161 to 162 atoms): 1,823 to 2,551 s each on 16 vCPUs (AMD EPYC).", "r²SCAN single point with half a core hole, and its absorption at that density, in VASP, 2 runs (161 to 162 atoms): 1,796 to 2,765 s each on 16 vCPUs (Intel Xeon).", "LAK single point with a core hole, and its absorption at that density, in VASP, 2 runs (161 to 162 atoms): 2,189 to 2,706 s each on 16 vCPUs (AMD EPYC, Intel Xeon).", "LAK ground state, with core levels and field gradients, in VASP, 2 runs (161 to 162 atoms): 757 to 986 s each on 16 vCPUs (AMD EPYC, Intel Xeon)."]}